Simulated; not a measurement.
{"formula": "BaV2O6", "space_group": "P2_1/c", "property": "phonon spectrum", "method": {"name": "harmonic phonons by finite displacements in r²SCAN", "program": "Our DFT code for the forces and phonopy 4.13 for the interpolation, with our own scripts for the force constants and sums", "known_error": "In our tests of r²SCAN, 11 of 136 crystals with a measured structure had an imaginary mode, and in 7 crystals whose lowest mode was at 20i to 73i cm⁻¹, VASP's lay within 9 cm⁻¹ of it."}, "notes": ["The force constants are from frozen waves at 8 distinct wavevectors, on a superlattice that is at least 9 Å across.", "The LO–TO splitting is from Born charges and ε∞ found by perturbation theory in our DFT code with r²SCAN.", "The optical frequencies at Γ are without the shift of the longitudinal modes.", "The zone's boundary is listed only where a wave doubles the cell.", "The dispersion's lines are in the reciprocal axes of the conventional cell, and run from Γ up to the wave that doubles the primitive cell. A point with * is interpolated, which is least sure for the lowest branches, and can make a real mode imaginary. At ζ = 0 the longitudinal modes have their shift for that direction. On a superlattice under 10 Å across, a low mode with * can be off by half or more, as one was in our test of HfVGe.", "A negative frequency is an imaginary one.", "Wavevectors q are in the reciprocal axes of the conventional cell.", "The remaining notes are on the crystal's structure and ground state.", "In our tests on thirteen oxides of pentavalent V, the gap in r²SCAN was from 13% narrower than the measured one to 30% wider, and more often wider."], "caution": "Some of these results are doubtful; see the notes after them.", "structure": {"cell": {"a": 4.563, "b": 5.302, "c": 9.934, "beta": 93.85}, "sites": [["Ba", "2a", 0, 0, 0], ["V", "4e", 0.4071, 0.029, 0.3559], ["O", "4e", 0.0488, 0.0395, 0.3491], ["O", "4e", 0.4886, 0.6551, 0.716], ["O", "4e", 0.4976, 0.7182, 0.9766]], "relaxed_in": "r²SCAN", "starting_structure": "a guess, made by putting other elements into another crystal's structure, and relaxing or resizing it with learned potentials"}, "values": {"has_imaginary_modes": true, "most_imaginary_frequency_cm-1": -27, "most_imaginary_at": "q = (1/2, 0, 0)", "highest_frequency_cm-1": 989, "optical_frequencies_at_gamma_cm-1": [39, 39, 54, 85, 91, 99, 111, 123, 144, 167, 176, 178, 192, 195, 203, 239, 242, 247, 273, 288, 288, 294, 299, 312, 327, 349, 354, 359, 376, 407, 416, 431, 437, 448, 469, 481, 499, 505, 528, 561, 611, 636, 718, 719, 759, 851, 881, 906, 916, 929, 934], "highest_longitudinal_frequency_at_gamma_cm-1": 989, "frequencies_at_zone_boundary_cm-1": {"q = (1/2, 0, 0)": [-27, -25, 54, 78, 84, 92, 98, 100, 101, 109, 115, 130, 135, 146, 153, 184, 191, 192, 226, 235, 245, 264, 273, 281, 282, 289, 304, 341, 344, 347, 367, 390, 394, 413, 424, 431, 448, 463, 477, 503, 504, 527, 564, 616, 635, 701, 706, 725, 840, 868, 965, 966, 971, 984], "q = (1/2, 0, 1/2)": [-18, -18, 66, 66, 91, 91, 96, 96, 113, 113, 127, 127, 136, 136, 184, 184, 201, 201, 226, 226, 247, 247, 257, 257, 291, 291, 325, 325, 344, 344, 387, 387, 407, 407, 428, 428, 444, 444, 516, 516, 534, 534, 619, 619, 638, 638, 705, 705, 858, 858, 966, 966, 976, 976], "q = (1/2, 1/2, 0)": [5, 5, 50, 50, 75, 75, 100, 100, 108, 108, 128, 128, 160, 160, 187, 187, 203, 203, 239, 239, 245, 245, 252, 252, 293, 293, 319, 319, 345, 345, 397, 397, 401, 401, 417, 417, 451, 451, 521, 521, 534, 534, 568, 568, 687, 687, 770, 770, 824, 824, 959, 959, 970, 970], "q = (1/2, 1/2, 1/2)": [9, 9, 44, 44, 85, 85, 87, 87, 113, 113, 138, 138, 180, 180, 185, 185, 207, 207, 230, 230, 243, 243, 268, 268, 275, 275, 327, 327, 336, 336, 396, 396, 407, 407, 408, 408, 466, 466, 506, 506, 525, 525, 573, 573, 686, 686, 772, 772, 824, 824, 959, 959, 969, 969], "q = (0, 1/2, 0)": [26, 26, 72, 72, 87, 87, 105, 105, 119, 119, 126, 126, 169, 169, 187, 187, 197, 197, 243, 243, 252, 252, 292, 292, 304, 304, 322, 322, 348, 348, 374, 374, 408, 408, 418, 418, 466, 466, 522, 522, 537, 537, 599, 599, 683, 683, 824, 824, 840, 840, 911, 911, 926, 926], "q = (0, 1/2, 1/2)": [28, 28, 76, 76, 96, 96, 100, 100, 119, 119, 128, 128, 173, 173, 190, 190, 215, 215, 238, 238, 262, 262, 285, 285, 297, 297, 327, 327, 331, 331, 395, 395, 396, 396, 418, 418, 474, 474, 513, 513, 526, 526, 606, 606, 680, 680, 817, 817, 845, 845, 911, 911, 925, 925], "q = (0, 0, 1/2)": [37, 37, 44, 44, 56, 56, 87, 87, 114, 114, 134, 134, 175, 175, 199, 199, 214, 214, 234, 234, 261, 261, 273, 273, 293, 293, 333, 333, 362, 362, 379, 379, 410, 410, 436, 436, 446, 446, 518, 518, 538, 538, 625, 625, 718, 718, 756, 756, 880, 880, 917, 917, 931, 931]}, "dispersion_cm-1": {"(ζ, 0, 0)": {"ζ = 0": [0, 0, 0, 39, 39, 54, 88, 91, 111, 120, 123, 144, 176, 178, 179, 193, 195, 203, 239, 242, 247, 273, 288, 288, 294, 299, 312, 327, 350, 354, 359, 376, 411, 416, 431, 437, 456, 469, 482, 499, 505, 528, 563, 611, 636, 718, 719, 759, 871, 881, 916, 929, 934, 988], "ζ = 1/4*": [7, 24, 49, 56, 63, 67, 74, 89, 113, 119, 121, 144, 149, 153, 170, 189, 196, 197, 233, 235, 253, 267, 279, 287, 292, 297, 301, 335, 348, 354, 363, 384, 403, 409, 428, 433, 451, 466, 480, 499, 506, 527, 564, 614, 636, 711, 712, 738, 856, 870, 944, 950, 951, 988], "ζ = 1/2": [-27, -25, 54, 78, 84, 92, 98, 100, 101, 109, 115, 130, 135, 146, 153, 184, 191, 192, 226, 235, 245, 264, 273, 281, 282, 289, 304, 341, 344, 347, 367, 390, 394, 413, 424, 431, 448, 463, 477, 503, 504, 527, 564, 616, 635, 701, 706, 725, 840, 868, 965, 966, 971, 984]}, "(0, ζ, 0)": {"ζ = 0": [0, 0, 0, 39, 39, 54, 85, 91, 99, 111, 142, 149, 167, 176, 178, 192, 195, 203, 239, 244, 247, 273, 288, 288, 295, 299, 312, 337, 349, 355, 359, 376, 407, 416, 431, 443, 448, 469, 481, 505, 528, 530, 561, 636, 718, 719, 755, 835, 851, 881, 906, 917, 929, 934], "ζ = 1/4*": [29, 34, 53, 55, 60, 82, 84, 98, 109, 114, 135, 143, 168, 173, 181, 187, 199, 202, 232, 249, 250, 270, 276, 286, 301, 304, 321, 333, 347, 353, 372, 376, 389, 417, 423, 437, 458, 469, 490, 516, 528, 555, 579, 604, 694, 711, 791, 833, 842, 865, 907, 915, 925, 931], "ζ = 1/2": [26, 26, 72, 72, 87, 87, 105, 105, 119, 119, 126, 126, 169, 169, 187, 187, 197, 197, 243, 243, 252, 252, 292, 292, 304, 304, 322, 322, 348, 348, 374, 374, 408, 408, 418, 418, 466, 466, 522, 522, 537, 537, 599, 599, 683, 683, 824, 824, 840, 840, 911, 911, 926, 926]}, "(0, 0, ζ)": {"ζ = 0": [0, 0, 0, 39, 54, 62, 86, 91, 100, 111, 123, 144, 172, 176, 178, 195, 203, 227, 239, 242, 247, 273, 288, 294, 299, 312, 327, 327, 351, 354, 359, 376, 416, 419, 431, 437, 451, 469, 499, 505, 528, 558, 611, 636, 718, 719, 752, 759, 879, 881, 916, 917, 929, 934], "ζ = 1/4*": [20, 28, 39, 41, 49, 71, 77, 90, 101, 120, 121, 143, 173, 176, 182, 204, 206, 221, 235, 243, 248, 276, 278, 284, 286, 305, 330, 331, 357, 360, 371, 376, 410, 417, 434, 437, 448, 456, 509, 516, 526, 553, 616, 633, 717, 719, 754, 758, 879, 881, 916, 917, 929, 933], "ζ = 1/2": [37, 37, 44, 44, 56, 56, 87, 87, 114, 114, 134, 134, 175, 175, 199, 199, 214, 214, 234, 234, 261, 261, 273, 273, 293, 293, 333, 333, 362, 362, 379, 379, 410, 410, 436, 436, 446, 446, 518, 518, 538, 538, 625, 625, 718, 718, 756, 756, 880, 880, 917, 917, 931, 931]}}, "density_of_states": {"bin_width_cm-1": 50, "percent_of_modes": [5, 9, 9, 8, 8, 9, 7, 6, 8, 3, 7, 3, 1, 3, 2, 2, 3, 2, 4, 4], "percent_imaginary": 0.5}, "mean_frequency_cm-1": null, "zero_point_energy_meV_per_atom": null, "vibrational_entropy_J_per_K_mol_atoms": null, "isochoric_heat_capacity_J_per_K_mol_atoms": null}, "ground_state": {"method": "r²SCAN", "program": "our DFT code", "energy_above_hull_meV_per_atom": 26, "magnetic_order": "none"}, "notes_on_the_results": {"notes": ["There are imaginary modes at 2 of the 8 wavevectors that were calculated. The lowest calculated mode is 27i cm⁻¹ at q = (1/2, 0, 0). It has 65% of its kinetic energy on Ba, 21% on O and 15% on V. So the crystal would distort at 0 K, unless zero-point motion prevents it. Heat can make such a structure stable, which harmonic phonons can't show.", "The sums over the modes don't count as values, since they need every mode to be real. With every imaginary mode, which is 0.5% of all, taken as a real one of the same size, the sums over the zone give a mean frequency of 380 cm⁻¹, a zero-point energy of 70.7 meV per atom, and at 298 K an entropy of 22.0 and a heat capacity of 18.5 J/(K·mol of atoms).", "The remaining notes are on the crystal's structure and ground state.", "The crystal lies 26 meV per atom above another structure of this formula, one from the Materials Project in space group C222."]}, "run_times": {"this_property": ["Our DFT code, r²SCAN single point, 31 runs (18 atoms, 64 k-points): 21 to 36 s each on 4 vCPUs (AMD EPYC), summing to 13 min.", "Our DFT code, r²SCAN single point, 101 runs (36 atoms, 32 k-points): 10 to 23 s each on 16 vCPUs (AMD EPYC), summing to 28 min.", "Our DFT code, r²SCAN DFPT permittivity and Born charges with their ground state (18 atoms, 64 k-points, further k-points of its own for the field's response): 17 s on 16 vCPUs (AMD EPYC).", "phonopy, phonon spectrum and thermal properties from given force constants (18 atoms): 6 s on 4 vCPUs (AMD EPYC).", "phonopy, phonon density of states from given force constants (18 atoms): 5 s on 4 vCPUs (Intel Xeon).", "phonopy, phonon dispersion from given force constants (18 atoms): 2 s on 4 vCPUs (AMD EPYC).", "Together these used 8.5 vCPU-hours."]}}